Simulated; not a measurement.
{"material": "amorphous Tm₂Zr₂O₇ on 4H-SiC", "family": "amorphous insulators on GaN and silicon carbide", "design": {"channel": "4H-SiC", "host": "Zr", "guest": "Tm", "share": 0.5, "nitrogen": 0}, "what": "one periodic stack of amorphous Tm₂Zr₂O₇ and 4H-SiC(0001), with two interfaces", "formula": "Tm16Zr16C120H24O68Si120", "method": "Quenched from the melt with the learned potential PET-MAD, and partly relaxed in r²SCAN (our DFT code) with the channel's inner planes held. The barriers use this stack's line-up, HSE06 edges for the channel, and dielectric-dependent PBE0 edges for the vibrating glass. The channel is two mirrored halves, whose backs are capped with hydrogen and face each other across a gap.", "check_against_measurements": {"summary": "Barriers for holes were compared with 18 photoemission values from three groups, mostly of simple oxides on GaN. A change of insulator within one group's values was 0.63 eV off, against 1.03 eV for predicting no change, but among the metal oxides alone it was hardly better than predicting no change. Barriers for electrons failed the same check (1.6 eV off, no better than no change), and oxynitrides, the interface's own dipole and the other properties are unchecked.", "properties": {"barrier for holes": {"bar": "missed, with an error in a change of 0.63 eV, where 0.5 was allowed and predicting no change gives 1.03", "least_change_taken_as_resolved": "0.65 eV"}}, "failed": {"barrier for electrons": "an error in a change of 1.63 eV, against a bar of 0.50 and 1.60 for predicting no change"}}, "known_limit": "Against 12 measured cases on GaN and SiC, ten of this method's conduction edges were within about 0.8 eV, as often high as low. MgO's was about 3 eV too low, and that of an oxide of Al and Ti 1.5 eV too high. So a change in the barrier for electrons between insulators was no better than predicting none. Where our DFT code holds a lanthanide's 4f shell in the core, it uses pslibrary's PAW files with an added f projector. That projector was set by agreement with VASP, so a repeat in VASP isn't wholly independent.", "caveats": ["The learned potential treated Tm as Lu. DFT has Tm with its 4f shell in the core, so the edges leave out any 4f levels.", "By our own rule, a cell is partly crystallised if its cations' strongest Bragg peak is over half a perfect crystal's. Glassy ones have 0.15 to 0.4 of it, and some lie between.", "The hybrid's gaps of these glasses can miss those of real films by about 2 eV either way. Silica's is 9.9 eV against a measured 8.9 (Afanas'ev and Stesmans, 2000), and MgO's barriers on GaN are 2.3 eV for holes and 0.1 for electrons, against a measured 1.2 and 2.8 (Supardan and colleagues, 2019)."], "quench_ps": 13.8, "partly_crystallised": false, "strongest_bragg_peak_of_the_cations": 0.256, "barriers_ev": {"electrons": 0.168, "holes": 2.529}, "r2scan_gap_at_one_k_point_ev": 2.263, "largest_force_left_ev_angstrom": 0.232, "structure_from_learned_potential": {"lattice_angstrom": [[9.228, 5.328, 0.0], [-9.228, 5.328, 0.0], [0.0, 0.0, 44.028]], "sites_fractional": [["Si", 0.0035, 0.4991, 0.6219], ["Si", 0.1611, 0.8366, 0.6212], ["Si", 0.9987, 0.0063, 0.6232], ["Si", 0.1656, 0.3344, 0.6212], ["Si", 0.3312, 0.6733, 0.6224], ["Si", 0.3294, 0.1697, 0.6222], ["Si", 0.5003, 0.5028, 0.6242], ["Si", 0.6643, 0.8329, 0.6237], ["Si", 0.4953, 0.002, 0.6227], ["Si", 0.6663, 0.3352, 0.6227], ["Si", 0.8314, 0.6676, 0.6246], ["Si", 0.8297, 0.1666, 0.6211], ["C", 0.1649, 0.6696, 0.6077], ["C", 0.3308, 0.0022, 0.6079], ["C", 0.1645, 0.1687, 0.6074], ["C", 0.3341, 0.5045, 0.6093], ["C", 0.4995, 0.8369, 0.6087], ["C", 0.4998, 0.3371, 0.6087], ["C", 0.6659, 0.6669, 0.6094], ["C", 0.8299, 0.9997, 0.6082], ["C", 0.6631, 0.1675, 0.6081], ["C", 0.8347, 0.5027, 0.6094], ["C", 0.9936, 0.8353, 0.6086], ["C", 0.9982, 0.3318, 0.6072], ["Si", 0.1664, 0.6672, 0.5651], ["Si", 0.3332, 0.0004, 0.5652], ["Si", 0.166, 0.1666, 0.565], ["Si", 0.334, 0.501, 0.5657], ["Si", 0.5001, 0.8342, 0.5656], ["Si", 0.5, 0.3344, 0.5656], ["Si", 0.6667, 0.6665, 0.5659], ["Si", 0.8327, 0.9996, 0.5654], ["Si", 0.6657, 0.1666, 0.5652], ["Si", 0.8336, 0.5009, 0.5658], ["Si", 0.9981, 0.8333, 0.5656], ["Si", 0.9996, 0.3328, 0.5648], ["C", 0.1667, 0.5, 0.5511], ["C", 0.3333, 0.8333, 0.5511], ["C", 0.1667, 1.0, 0.5511], ["C", 0.3333, 0.3333, 0.5511], ["C", 0.5, 0.6667, 0.5511], ["C", 0.5, 0.1667, 0.5511], ["C", 0.6667, 0.5, 0.5511], ["C", 0.8333, 0.8333, 0.5511], ["C", 0.6667, 1.0, 0.5511], ["C", 0.8333, 0.3333, 0.5511], ["C", 0.0, 0.6667, 0.5511], ["C", 0.0, 0.1667, 0.5511], ["Si", 0.1667, 0.5, 0.5081], ["Si", 0.3333, 0.8333, 0.5081], ["Si", 0.1667, 1.0, 0.5081], ["Si", 0.3333, 0.3333, 0.5081], ["Si", 0.5, 0.6667, 0.5081], ["Si", 0.5, 0.1667, 0.5081], ["Si", 0.6667, 0.5, 0.5081], ["Si", 0.8333, 0.8333, 0.5081], ["Si", 0.6667, 1.0, 0.5081], ["Si", 0.8333, 0.3333, 0.5081], ["Si", 0.0, 0.6667, 0.5081], ["Si", 0.0, 0.1667, 0.5081], ["C", 0.1667, 0.6667, 0.4937], ["C", 0.3333, 0.0, 0.4937], ["C", 0.1667, 0.1667, 0.4937], ["C", 0.3333, 0.5, 0.4937], ["C", 0.5, 0.8333, 0.4937], ["C", 0.5, 0.3333, 0.4937], ["C", 0.6667, 0.6667, 0.4937], ["C", 0.8333, 0.0, 0.4937], ["C", 0.6667, 0.1667, 0.4937], ["C", 0.8333, 0.5, 0.4937], ["C", 0.0, 0.8333, 0.4937], ["C", 0.0, 0.3333, 0.4937], ["Si", 0.1667, 0.6667, 0.4509], ["Si", 0.3333, 0.0, 0.4509], ["Si", 0.1667, 0.1667, 0.4509], ["Si", 0.3333, 0.5, 0.4509], ["Si", 0.5, 0.8333, 0.4509], ["Si", 0.5, 0.3333, 0.4509], ["Si", 0.6667, 0.6667, 0.4509], ["Si", 0.8333, 0.0, 0.4509], ["Si", 0.6667, 0.1667, 0.4509], ["Si", 0.8333, 0.5, 0.4509], ["Si", 0.0, 0.8333, 0.4509], ["Si", 0.0, 0.3333, 0.4509], ["C", 1.0, 0.5, 0.4367], ["C", 0.1667, 0.8333, 0.4367], ["C", 0.0, 0.0, 0.4367], ["C", 0.1667, 0.3333, 0.4367], ["C", 0.3333, 0.6667, 0.4367], ["C", 0.3333, 0.1667, 0.4367], ["C", 0.5, 0.5, 0.4367], ["C", 0.6667, 0.8333, 0.4367], ["C", 0.5, 1.0, 0.4367], ["C", 0.6667, 0.3333, 0.4367], ["C", 0.8333, 0.6667, 0.4367], ["C", 0.8333, 0.1667, 0.4367], ["Si", 1.0, 0.5, 0.3937], ["Si", 0.1667, 0.8333, 0.3937], ["Si", 0.0, 0.0, 0.3937], ["Si", 0.1667, 0.3333, 0.3937], ["Si", 0.3333, 0.6667, 0.3937], ["Si", 0.3333, 0.1667, 0.3937], ["Si", 0.5, 0.5, 0.3937], ["Si", 0.6667, 0.8333, 0.3937], ["Si", 0.5, 1.0, 0.3937], ["Si", 0.6667, 0.3333, 0.3937], ["Si", 0.8333, 0.6667, 0.3937], ["Si", 0.8333, 0.1667, 0.3937], ["C", 0.1667, 0.6667, 0.3794], ["C", 0.3333, 0.0, 0.3794], ["C", 0.1667, 0.1667, 0.3794], ["C", 0.3333, 0.5, 0.3794], ["C", 0.5, 0.8333, 0.3794], ["C", 0.5, 0.3333, 0.3794], ["C", 0.6667, 0.6667, 0.3794], ["C", 0.8333, 0.0, 0.3794], ["C", 0.6667, 0.1667, 0.3794], ["C", 0.8333, 0.5, 0.3794], ["C", 0.0, 0.8333, 0.3794], ["C", 0.0, 0.3333, 0.3794], ["H", 0.1667, 0.6667, 0.3551], ["H", 0.3333, 0.0, 0.3551], ["H", 0.1667, 0.1667, 0.3551], ["H", 0.3333, 0.5, 0.3551], ["H", 0.5, 0.8333, 0.3551], ["H", 0.5, 0.3333, 0.3551], ["H", 0.6667, 0.6667, 0.3551], ["H", 0.8333, 0.0, 0.3551], ["H", 0.6667, 0.1667, 0.3551], ["H", 0.8333, 0.5, 0.3551], ["H", 0.0, 0.8333, 0.3551], ["H", 0.0, 0.3333, 0.3551], ["Si", 0.0027, 0.5033, 1.0], ["Si", 0.1653, 0.8324, 0.9986], ["Si", 0.0061, 0.0044, 0.0004], ["Si", 0.1697, 0.3388, 0.0001], ["Si", 0.3406, 0.672, 0.0005], ["Si", 0.3397, 0.1756, 0.9994], ["Si", 0.5009, 0.5034, 0.0012], ["Si", 0.6709, 0.8399, 1.0], ["Si", 0.4977, 0.0021, 0.999], ["Si", 0.6709, 0.3344, 0.0014], ["Si", 0.8297, 0.6639, 0.9994], ["Si", 0.8344, 0.1649, 0.0003], ["C", 0.1703, 0.6693, 0.0134], ["C", 0.331, 0.0023, 0.0133], ["C", 0.171, 0.1727, 0.014], ["C", 0.3347, 0.5026, 0.0148], ["C", 0.5035, 0.8382, 0.0145], ["C", 0.5046, 0.3382, 0.0148], ["C", 0.6673, 0.6702, 0.014], ["C", 0.8382, 0.0023, 0.0147], ["C", 0.6677, 0.1659, 0.014], ["C", 0.8368, 0.5024, 0.0147], ["C", 0.999, 0.8325, 0.0134], ["C", 0.0009, 0.3351, 0.0138], ["Si", 0.1673, 0.6675, 0.0569], ["Si", 0.3326, 0.0002, 0.0566], ["Si", 0.1675, 0.1678, 0.0571], ["Si", 0.3334, 0.5003, 0.0575], ["Si", 0.5006, 0.8344, 0.0571], ["Si", 0.5005, 0.3339, 0.0574], ["Si", 0.6669, 0.6674, 0.0571], ["Si", 0.834, 0.0002, 0.0574], ["Si", 0.6666, 0.1661, 0.0571], ["Si", 0.8342, 0.5006, 0.0574], ["Si", 0.9998, 0.833, 0.0567], ["Si", 1.0, 0.3336, 0.0571], ["C", 0.1667, 0.5, 0.0714], ["C", 0.3333, 0.8333, 0.0714], ["C", 0.1667, 1.0, 0.0714], ["C", 0.3333, 0.3333, 0.0714], ["C", 0.5, 0.6667, 0.0714], ["C", 0.5, 0.1667, 0.0714], ["C", 0.6667, 0.5, 0.0714], ["C", 0.8333, 0.8333, 0.0714], ["C", 0.6667, 1.0, 0.0714], ["C", 0.8333, 0.3333, 0.0714], ["C", 0.0, 0.6667, 0.0714], ["C", 0.0, 0.1667, 0.0714], ["Si", 0.1667, 0.5, 0.1144], ["Si", 0.3333, 0.8333, 0.1144], ["Si", 0.1667, 1.0, 0.1144], ["Si", 0.3333, 0.3333, 0.1144], ["Si", 0.5, 0.6667, 0.1144], ["Si", 0.5, 0.1667, 0.1144], ["Si", 0.6667, 0.5, 0.1144], ["Si", 0.8333, 0.8333, 0.1144], ["Si", 0.6667, 1.0, 0.1144], ["Si", 0.8333, 0.3333, 0.1144], ["Si", 0.0, 0.6667, 0.1144], ["Si", 0.0, 0.1667, 0.1144], ["C", 0.1667, 0.6667, 0.1287], ["C", 0.3333, 0.0, 0.1287], ["C", 0.1667, 0.1667, 0.1287], ["C", 0.3333, 0.5, 0.1287], ["C", 0.5, 0.8333, 0.1287], ["C", 0.5, 0.3333, 0.1287], ["C", 0.6667, 0.6667, 0.1287], ["C", 0.8333, 0.0, 0.1287], ["C", 0.6667, 0.1667, 0.1287], ["C", 0.8333, 0.5, 0.1287], ["C", 0.0, 0.8333, 0.1287], ["C", 0.0, 0.3333, 0.1287], ["Si", 0.1667, 0.6667, 0.1716], ["Si", 0.3333, 0.0, 0.1716], ["Si", 0.1667, 0.1667, 0.1716], ["Si", 0.3333, 0.5, 0.1716], ["Si", 0.5, 0.8333, 0.1716], ["Si", 0.5, 0.3333, 0.1716], ["Si", 0.6667, 0.6667, 0.1716], ["Si", 0.8333, 0.0, 0.1716], ["Si", 0.6667, 0.1667, 0.1716], ["Si", 0.8333, 0.5, 0.1716], ["Si", 0.0, 0.8333, 0.1716], ["Si", 0.0, 0.3333, 0.1716], ["C", 1.0, 0.5, 0.1857], ["C", 0.1667, 0.8333, 0.1857], ["C", 0.0, 0.0, 0.1857], ["C", 0.1667, 0.3333, 0.1857], ["C", 0.3333, 0.6667, 0.1857], ["C", 0.3333, 0.1667, 0.1857], ["C", 0.5, 0.5, 0.1857], ["C", 0.6667, 0.8333, 0.1857], ["C", 0.5, 1.0, 0.1857], ["C", 0.6667, 0.3333, 0.1857], ["C", 0.8333, 0.6667, 0.1857], ["C", 0.8333, 0.1667, 0.1857], ["Si", 1.0, 0.5, 0.2288], ["Si", 0.1667, 0.8333, 0.2288], ["Si", 0.0, 0.0, 0.2288], ["Si", 0.1667, 0.3333, 0.2288], ["Si", 0.3333, 0.6667, 0.2288], ["Si", 0.3333, 0.1667, 0.2288], ["Si", 0.5, 0.5, 0.2288], ["Si", 0.6667, 0.8333, 0.2288], ["Si", 0.5, 1.0, 0.2288], ["Si", 0.6667, 0.3333, 0.2288], ["Si", 0.8333, 0.6667, 0.2288], ["Si", 0.8333, 0.1667, 0.2288], ["C", 0.1667, 0.6667, 0.2431], ["C", 0.3333, 0.0, 0.2431], ["C", 0.1667, 0.1667, 0.2431], ["C", 0.3333, 0.5, 0.2431], ["C", 0.5, 0.8333, 0.2431], ["C", 0.5, 0.3333, 0.2431], ["C", 0.6667, 0.6667, 0.2431], ["C", 0.8333, 0.0, 0.2431], ["C", 0.6667, 0.1667, 0.2431], ["C", 0.8333, 0.5, 0.2431], ["C", 0.0, 0.8333, 0.2431], ["C", 0.0, 0.3333, 0.2431], ["H", 0.1667, 0.6667, 0.2674], ["H", 0.3333, 0.0, 0.2674], ["H", 0.1667, 0.1667, 0.2674], ["H", 0.3333, 0.5, 0.2674], ["H", 0.5, 0.8333, 0.2674], ["H", 0.5, 0.3333, 0.2674], ["H", 0.6667, 0.6667, 0.2674], ["H", 0.8333, 0.0, 0.2674], ["H", 0.6667, 0.1667, 0.2674], ["H", 0.8333, 0.5, 0.2674], ["H", 0.0, 0.8333, 0.2674], ["H", 0.0, 0.3333, 0.2674], ["Tm", 0.3212, 0.5205, 0.6883], ["O", 0.827, 0.6622, 0.6634], ["O", 0.2603, 0.9881, 0.7135], ["Zr", 0.2566, 0.6764, 0.8723], ["O", 0.2065, 0.1594, 0.7633], ["O", 0.036, 0.6904, 0.7086], ["Zr", 0.0684, 0.2927, 0.8659], ["Zr", 0.9963, 0.2336, 0.6901], ["O", 0.2398, 0.0634, 0.8887], ["Tm", 0.011, 0.8702, 0.6918], ["O", 0.4508, 0.4542, 0.9046], ["O", 0.7533, 0.5646, 0.9048], ["O", 0.4926, 0.5012, 0.9632], ["O", 0.5489, 0.2087, 0.8442], ["O", 0.0824, 0.2962, 0.7923], ["O", 0.566, 0.095, 0.7201], ["O", 0.2408, 0.0224, 0.8139], ["O", 0.2138, 0.5085, 0.8461], ["O", 0.873, 0.3135, 0.714], ["O", 0.9553, 0.1082, 0.8374], ["Zr", 0.9786, 0.3243, 0.9355], ["O", 0.1602, 0.358, 0.7171], ["O", 0.6685, 0.3351, 0.6599], ["O", 0.3606, 0.6737, 0.9634], ["O", 0.3842, 0.7011, 0.9063], ["Tm", 0.8791, 0.4941, 0.6896], ["Zr", 0.6458, 0.5877, 0.7018], ["Zr", 0.8769, 0.2349, 0.8058], ["O", 0.3262, 0.6845, 0.6596], ["Tm", 0.9627, 0.6475, 0.9292], ["O", 0.5193, 0.1782, 0.7791], ["Zr", 0.3382, 0.5182, 0.9329], ["O", 0.4864, 0.9964, 0.9625], ["O", 0.6578, 0.8269, 0.6607], ["Tm", 0.3093, 0.034, 0.7601], ["O", 0.3871, 0.8892, 0.7796], ["Tm", 0.6055, 0.3673, 0.8073], ["O", 0.4668, 0.5297, 0.7249], ["Tm", 0.2, 0.0149, 0.9364], ["O", 0.0045, 0.5028, 0.9622], ["O", 0.8102, 0.7631, 0.7231], ["Tm", 0.4828, 0.1865, 0.6873], ["O", 0.4357, 0.3988, 0.7921], ["Tm", 0.5395, 0.8846, 0.9315], ["O", 0.4919, 0.0066, 0.661], ["Tm", 0.0748, 0.8743, 0.8676], ["Zr", 0.1203, 0.1221, 0.8055], ["O", 0.1575, 0.4432, 0.9046], ["O", 0.6071, 0.8559, 0.7273], ["O", 0.8456, 0.16, 0.9628], ["O", 0.1486, 0.8413, 0.6577], ["Tm", 0.7474, 0.8922, 0.8244], ["Zr", 0.7974, 0.9183, 0.7504], ["O", 0.5416, 0.7041, 0.8442], ["Zr", 0.7159, 0.244, 0.7464], ["O", 0.6579, 0.0538, 0.8991], ["O", 0.9892, 0.8609, 0.912], ["Tm", 0.2524, 0.7939, 0.6937], ["Zr", 0.607, 0.4296, 0.9352], ["O", 0.8106, 0.6411, 0.9625], ["O", 0.0172, 0.4859, 0.6584], ["O", 0.09, 0.6964, 0.8857], ["O", 0.895, 0.3128, 0.8505], ["O", 0.8256, 0.1624, 0.6586], ["O", 0.1731, 0.3592, 0.9619], ["Zr", 0.4614, 0.0114, 0.8192], ["O", 0.6689, 0.0496, 0.8228], ["O", 0.9742, 0.168, 0.9042], ["O", 0.8883, 0.0482, 0.7125], ["O", 0.348, 0.1925, 0.9624], ["O", 0.3282, 0.1752, 0.6585], ["O", 0.6388, 0.8032, 0.7823], ["O", 0.6744, 0.3378, 0.9646], ["O", 0.243, 0.2851, 0.8446], ["Zr", 0.3951, 0.5109, 0.8249], ["O", 0.3419, 0.5803, 0.786], ["Tm", 0.4073, 0.2647, 0.8727], ["O", 0.7866, 0.1193, 0.7655], ["Zr", 0.6673, 0.6547, 0.8763], ["O", 0.503, 0.5121, 0.6627], ["O", 0.6653, 0.4177, 0.7168], ["O", 0.166, 0.3375, 0.6585], ["Tm", 0.8618, 0.955, 0.9282], ["Zr", 0.7072, 0.2333, 0.8818], ["O", 0.9267, 0.9588, 0.7888], ["O", 0.3134, 0.6738, 0.7231], ["O", 0.3444, 0.8625, 0.8499], ["Tm", 0.2759, 0.3869, 0.7578], ["O", 0.6824, 0.8579, 0.9629], ["O", 0.1497, 0.821, 0.9608], ["O", 0.5571, 0.4679, 0.8461], ["O", 0.7997, 0.3629, 0.7886], ["O", 0.6729, 0.7964, 0.9051], ["Tm", 0.6596, 0.9876, 0.6884], ["O", 0.5587, 0.2671, 0.9047], ["Zr", 0.4448, 0.7558, 0.759], ["O", 0.0021, 0.0211, 0.6601], ["O", 0.8619, 0.3795, 0.91], ["O", 0.0227, 0.0139, 0.9632], ["O", 0.8464, 0.7889, 0.8519]]}, "structure_after_r2scan": {"lattice_angstrom": [[9.228, 5.328, 0.0], [-9.228, 5.328, 0.0], [0.0, 0.0, 44.028]], "sites_fractional": [["Si", 0.0065, 0.5023, 0.622], ["Si", 0.1603, 0.8336, 0.6214], ["Si", 0.9996, 0.003, 0.6224], ["Si", 0.1645, 0.3321, 0.6205], ["Si", 0.3324, 0.6703, 0.6226], ["Si", 0.3294, 0.1679, 0.6224], ["Si", 0.4998, 0.5006, 0.6238], ["Si", 0.6656, 0.833, 0.6231], ["Si", 0.4977, 0.0004, 0.6223], ["Si", 0.6658, 0.3329, 0.6219], ["Si", 0.8285, 0.664, 0.6245], ["Si", 0.8321, 0.1656, 0.6213], ["C", 0.1675, 0.6698, 0.6075], ["C", 0.3311, 0.0006, 0.6085], ["C", 0.165, 0.1667, 0.6072], ["C", 0.3335, 0.5017, 0.6091], ["C", 0.4997, 0.8348, 0.6085], ["C", 0.4995, 0.3349, 0.6086], ["C", 0.6648, 0.6657, 0.6092], ["C", 0.8319, 0.9994, 0.608], ["C", 0.6653, 0.1664, 0.6081], ["C", 0.8348, 0.5008, 0.6094], ["C", 0.9932, 0.8326, 0.6086], ["C", 0.9983, 0.3328, 0.6074], ["Si", 0.1671, 0.6673, 0.5651], ["Si", 0.3331, 0.0, 0.5655], ["Si", 0.1662, 0.1663, 0.5649], ["Si", 0.3339, 0.5005, 0.5656], ["Si", 0.4998, 0.8337, 0.5655], ["Si", 0.4999, 0.3339, 0.5656], ["Si", 0.6665, 0.6663, 0.5658], ["Si", 0.8331, 0.9996, 0.5653], ["Si", 0.6663, 0.1663, 0.5652], ["Si", 0.8338, 0.5006, 0.5658], ["Si", 0.9979, 0.8328, 0.5655], ["Si", 0.9994, 0.333, 0.5649], ["C", 0.1667, 0.5, 0.5511], ["C", 0.3333, 0.8333, 0.5511], ["C", 0.1667, 1.0, 0.5511], ["C", 0.3333, 0.3333, 0.5511], ["C", 0.5, 0.6667, 0.5511], ["C", 0.5, 0.1667, 0.5511], ["C", 0.6667, 0.5, 0.5511], ["C", 0.8333, 0.8333, 0.5511], ["C", 0.6667, 1.0, 0.5511], ["C", 0.8333, 0.3333, 0.5511], ["C", 0.0, 0.6667, 0.5511], ["C", 0.0, 0.1667, 0.5511], ["Si", 0.1667, 0.5, 0.5081], ["Si", 0.3333, 0.8333, 0.5081], ["Si", 0.1667, 1.0, 0.5081], ["Si", 0.3333, 0.3333, 0.5081], ["Si", 0.5, 0.6667, 0.5081], ["Si", 0.5, 0.1667, 0.5081], ["Si", 0.6667, 0.5, 0.5081], ["Si", 0.8333, 0.8333, 0.5081], ["Si", 0.6667, 1.0, 0.5081], ["Si", 0.8333, 0.3333, 0.5081], ["Si", 0.0, 0.6667, 0.5081], ["Si", 0.0, 0.1667, 0.5081], ["C", 0.1667, 0.6667, 0.4937], ["C", 0.3333, 0.0, 0.4937], ["C", 0.1667, 0.1667, 0.4937], ["C", 0.3333, 0.5, 0.4937], ["C", 0.5, 0.8333, 0.4937], ["C", 0.5, 0.3333, 0.4937], ["C", 0.6667, 0.6667, 0.4937], ["C", 0.8333, 0.0, 0.4937], ["C", 0.6667, 0.1667, 0.4937], ["C", 0.8333, 0.5, 0.4937], ["C", 0.0, 0.8333, 0.4937], ["C", 0.0, 0.3333, 0.4937], ["Si", 0.1667, 0.6667, 0.4509], ["Si", 0.3333, 0.0, 0.4509], ["Si", 0.1667, 0.1667, 0.4509], ["Si", 0.3333, 0.5, 0.4509], ["Si", 0.5, 0.8333, 0.4509], ["Si", 0.5, 0.3333, 0.4509], ["Si", 0.6667, 0.6667, 0.4509], ["Si", 0.8333, 0.0, 0.4509], ["Si", 0.6667, 0.1667, 0.4509], ["Si", 0.8333, 0.5, 0.4509], ["Si", 0.0, 0.8333, 0.4509], ["Si", 0.0, 0.3333, 0.4509], ["C", 1.0, 0.5, 0.4367], ["C", 0.1667, 0.8333, 0.4367], ["C", 0.0, 0.0, 0.4367], ["C", 0.1667, 0.3333, 0.4367], ["C", 0.3333, 0.6667, 0.4367], ["C", 0.3333, 0.1667, 0.4367], ["C", 0.5, 0.5, 0.4367], ["C", 0.6667, 0.8333, 0.4367], ["C", 0.5, 1.0, 0.4367], ["C", 0.6667, 0.3333, 0.4367], ["C", 0.8333, 0.6667, 0.4367], ["C", 0.8333, 0.1667, 0.4367], ["Si", 1.0, 0.5, 0.3937], ["Si", 0.1667, 0.8333, 0.3937], ["Si", 0.0, 0.0, 0.3937], ["Si", 0.1667, 0.3333, 0.3937], ["Si", 0.3333, 0.6667, 0.3937], ["Si", 0.3333, 0.1667, 0.3937], ["Si", 0.5, 0.5, 0.3937], ["Si", 0.6667, 0.8333, 0.3937], ["Si", 0.5, 1.0, 0.3937], ["Si", 0.6667, 0.3333, 0.3937], ["Si", 0.8333, 0.6667, 0.3937], ["Si", 0.8333, 0.1667, 0.3937], ["C", 0.1667, 0.6667, 0.3794], ["C", 0.3333, 0.0, 0.3794], ["C", 0.1667, 0.1667, 0.3794], ["C", 0.3333, 0.5, 0.3794], ["C", 0.5, 0.8333, 0.3794], ["C", 0.5, 0.3333, 0.3794], ["C", 0.6667, 0.6667, 0.3794], ["C", 0.8333, 0.0, 0.3794], ["C", 0.6667, 0.1667, 0.3794], ["C", 0.8333, 0.5, 0.3794], ["C", 0.0, 0.8333, 0.3794], ["C", 0.0, 0.3333, 0.3794], ["H", 0.1667, 0.6667, 0.3551], ["H", 0.3333, 0.0, 0.3551], ["H", 0.1667, 0.1667, 0.3551], ["H", 0.3333, 0.5, 0.3551], ["H", 0.5, 0.8333, 0.3551], ["H", 0.5, 0.3333, 0.3551], ["H", 0.6667, 0.6667, 0.3551], ["H", 0.8333, 0.0, 0.3551], ["H", 0.6667, 0.1667, 0.3551], ["H", 0.8333, 0.5, 0.3551], ["H", 0.0, 0.8333, 0.3551], ["H", 0.0, 0.3333, 0.3551], ["Si", 0.0017, 0.4993, 0.9997], ["Si", 0.1647, 0.8283, 0.9988], ["Si", 0.0038, 0.0008, 0.0003], ["Si", 0.1689, 0.3359, 0.0002], ["Si", 0.34, 0.6678, 0.0002], ["Si", 0.3398, 0.1714, 0.9992], ["Si", 0.5012, 0.5005, 0.0006], ["Si", 0.67, 0.8367, 0.0003], ["Si", 0.4982, 0.9999, 0.999], ["Si", 0.6733, 0.3353, 0.0017], ["Si", 0.8335, 0.6677, 0.9999], ["Si", 0.8335, 0.1624, 0.0008], ["C", 0.17, 0.6653, 0.0132], ["C", 0.3315, 0.9998, 0.0132], ["C", 0.1709, 0.1698, 0.0134], ["C", 0.335, 0.4998, 0.0146], ["C", 0.5026, 0.8356, 0.0144], ["C", 0.5043, 0.3354, 0.0144], ["C", 0.6665, 0.6675, 0.014], ["C", 0.8372, 0.9997, 0.0149], ["C", 0.6675, 0.1651, 0.0141], ["C", 0.8383, 0.5027, 0.0147], ["C", 0.0016, 0.8333, 0.0142], ["C", 0.0008, 0.3325, 0.014], ["Si", 0.1671, 0.6666, 0.0567], ["Si", 0.3324, 0.9997, 0.0565], ["Si", 0.1675, 0.1672, 0.0568], ["Si", 0.3335, 0.4999, 0.0574], ["Si", 0.5004, 0.8338, 0.057], ["Si", 0.5004, 0.3335, 0.0573], ["Si", 0.6664, 0.6667, 0.057], ["Si", 0.8339, 0.9996, 0.0574], ["Si", 0.6665, 0.1658, 0.0571], ["Si", 0.8346, 0.5008, 0.0573], ["Si", 0.0003, 0.8333, 0.0569], ["Si", 0.0, 0.3332, 0.0571], ["C", 0.1667, 0.5, 0.0714], ["C", 0.3333, 0.8333, 0.0714], ["C", 0.1667, 1.0, 0.0714], ["C", 0.3333, 0.3333, 0.0714], ["C", 0.5, 0.6667, 0.0714], ["C", 0.5, 0.1667, 0.0714], ["C", 0.6667, 0.5, 0.0714], ["C", 0.8333, 0.8333, 0.0714], ["C", 0.6667, 1.0, 0.0714], ["C", 0.8333, 0.3333, 0.0714], ["C", 0.0, 0.6667, 0.0714], ["C", 0.0, 0.1667, 0.0714], ["Si", 0.1667, 0.5, 0.1144], ["Si", 0.3333, 0.8333, 0.1144], ["Si", 0.1667, 1.0, 0.1144], ["Si", 0.3333, 0.3333, 0.1144], ["Si", 0.5, 0.6667, 0.1144], ["Si", 0.5, 0.1667, 0.1144], ["Si", 0.6667, 0.5, 0.1144], ["Si", 0.8333, 0.8333, 0.1144], ["Si", 0.6667, 1.0, 0.1144], ["Si", 0.8333, 0.3333, 0.1144], ["Si", 0.0, 0.6667, 0.1144], ["Si", 0.0, 0.1667, 0.1144], ["C", 0.1667, 0.6667, 0.1287], ["C", 0.3333, 0.0, 0.1287], ["C", 0.1667, 0.1667, 0.1287], ["C", 0.3333, 0.5, 0.1287], ["C", 0.5, 0.8333, 0.1287], ["C", 0.5, 0.3333, 0.1287], ["C", 0.6667, 0.6667, 0.1287], ["C", 0.8333, 0.0, 0.1287], ["C", 0.6667, 0.1667, 0.1287], ["C", 0.8333, 0.5, 0.1287], ["C", 0.0, 0.8333, 0.1287], ["C", 0.0, 0.3333, 0.1287], ["Si", 0.1667, 0.6667, 0.1716], ["Si", 0.3333, 0.0, 0.1716], ["Si", 0.1667, 0.1667, 0.1716], ["Si", 0.3333, 0.5, 0.1716], ["Si", 0.5, 0.8333, 0.1716], ["Si", 0.5, 0.3333, 0.1716], ["Si", 0.6667, 0.6667, 0.1716], ["Si", 0.8333, 0.0, 0.1716], ["Si", 0.6667, 0.1667, 0.1716], ["Si", 0.8333, 0.5, 0.1716], ["Si", 0.0, 0.8333, 0.1716], ["Si", 0.0, 0.3333, 0.1716], ["C", 1.0, 0.5, 0.1857], ["C", 0.1667, 0.8333, 0.1857], ["C", 0.0, 0.0, 0.1857], ["C", 0.1667, 0.3333, 0.1857], ["C", 0.3333, 0.6667, 0.1857], ["C", 0.3333, 0.1667, 0.1857], ["C", 0.5, 0.5, 0.1857], ["C", 0.6667, 0.8333, 0.1857], ["C", 0.5, 1.0, 0.1857], ["C", 0.6667, 0.3333, 0.1857], ["C", 0.8333, 0.6667, 0.1857], ["C", 0.8333, 0.1667, 0.1857], ["Si", 1.0, 0.5, 0.2288], ["Si", 0.1667, 0.8333, 0.2288], ["Si", 0.0, 0.0, 0.2288], ["Si", 0.1667, 0.3333, 0.2288], ["Si", 0.3333, 0.6667, 0.2288], ["Si", 0.3333, 0.1667, 0.2288], ["Si", 0.5, 0.5, 0.2288], ["Si", 0.6667, 0.8333, 0.2288], ["Si", 0.5, 1.0, 0.2288], ["Si", 0.6667, 0.3333, 0.2288], ["Si", 0.8333, 0.6667, 0.2288], ["Si", 0.8333, 0.1667, 0.2288], ["C", 0.1667, 0.6667, 0.2431], ["C", 0.3333, 0.0, 0.2431], ["C", 0.1667, 0.1667, 0.2431], ["C", 0.3333, 0.5, 0.2431], ["C", 0.5, 0.8333, 0.2431], ["C", 0.5, 0.3333, 0.2431], ["C", 0.6667, 0.6667, 0.2431], ["C", 0.8333, 0.0, 0.2431], ["C", 0.6667, 0.1667, 0.2431], ["C", 0.8333, 0.5, 0.2431], ["C", 0.0, 0.8333, 0.2431], ["C", 0.0, 0.3333, 0.2431], ["H", 0.1667, 0.6667, 0.2674], ["H", 0.3333, 0.0, 0.2674], ["H", 0.1667, 0.1667, 0.2674], ["H", 0.3333, 0.5, 0.2674], ["H", 0.5, 0.8333, 0.2674], ["H", 0.5, 0.3333, 0.2674], ["H", 0.6667, 0.6667, 0.2674], ["H", 0.8333, 0.0, 0.2674], ["H", 0.6667, 0.1667, 0.2674], ["H", 0.8333, 0.5, 0.2674], ["H", 0.0, 0.8333, 0.2674], ["H", 0.0, 0.3333, 0.2674], ["Tm", 0.3149, 0.498, 0.688], ["O", 0.8157, 0.6526, 0.6628], ["O", 0.2204, 0.933, 0.7127], ["Zr", 0.2349, 0.6373, 0.8728], ["O", 0.2166, 0.1219, 0.7658], ["O", 0.9908, 0.6424, 0.7084], ["Zr", 0.064, 0.2612, 0.866], ["Zr", 0.0004, 0.1826, 0.6882], ["O", 0.2282, 0.0307, 0.8901], ["Tm", 0.9848, 0.8389, 0.6922], ["O", 0.4168, 0.4038, 0.9044], ["O", 0.7168, 0.5165, 0.9088], ["O", 0.4872, 0.4882, 0.9625], ["O", 0.5435, 0.1713, 0.8446], ["O", 0.0713, 0.2537, 0.7908], ["O", 0.5206, 0.0657, 0.7246], ["O", 0.209, 0.9789, 0.8235], ["O", 0.2041, 0.4739, 0.8456], ["O", 0.8374, 0.2453, 0.7133], ["O", 0.9469, 0.0716, 0.8376], ["Zr", 0.9753, 0.3085, 0.9355], ["O", 0.1551, 0.3172, 0.716], ["O", 0.664, 0.3279, 0.6594], ["O", 0.36, 0.6641, 0.9631], ["O", 0.3727, 0.681, 0.9059], ["Tm", 0.8597, 0.4363, 0.6896], ["Zr", 0.6379, 0.5506, 0.7016], ["Zr", 0.8704, 0.1956, 0.8062], ["O", 0.3293, 0.673, 0.6599], ["Tm", 0.9347, 0.6169, 0.9297], ["O", 0.512, 0.1404, 0.783], ["Zr", 0.3333, 0.5023, 0.9323], ["O", 0.488, 0.9933, 0.9624], ["O", 0.6641, 0.835, 0.66], ["Tm", 0.3201, 0.9979, 0.755], ["O", 0.3736, 0.8502, 0.7799], ["Tm", 0.6035, 0.3371, 0.8085], ["O", 0.4586, 0.5013, 0.7245], ["Tm", 0.1815, 0.9959, 0.9369], ["O", 0.9989, 0.4896, 0.9617], ["O", 0.785, 0.7222, 0.7244], ["Tm", 0.4791, 0.1706, 0.6863], ["O", 0.4399, 0.3746, 0.7918], ["Tm", 0.525, 0.8624, 0.9331], ["O", 0.5036, 0.0098, 0.6604], ["Tm", 0.0667, 0.8466, 0.8667], ["Zr", 0.1085, 0.0783, 0.8059], ["O", 0.1497, 0.4269, 0.9037], ["O", 0.5955, 0.8421, 0.7277], ["O", 0.8413, 0.156, 0.9635], ["O", 0.1389, 0.8289, 0.6578], ["Tm", 0.7362, 0.8497, 0.8245], ["Zr", 0.7811, 0.8812, 0.7508], ["O", 0.5327, 0.6665, 0.8446], ["Zr", 0.6989, 0.2049, 0.7488], ["O", 0.6762, 0.0296, 0.9021], ["O", 0.9748, 0.8354, 0.9116], ["Tm", 0.2037, 0.7351, 0.6925], ["Zr", 0.5555, 0.3627, 0.9356], ["O", 0.8291, 0.6672, 0.9635], ["O", 0.0286, 0.5059, 0.6588], ["O", 0.0725, 0.6653, 0.8857], ["O", 0.8869, 0.2756, 0.8507], ["O", 0.8337, 0.1615, 0.6591], ["O", 0.1704, 0.3523, 0.9619], ["Zr", 0.4574, 0.9744, 0.8199], ["O", 0.6604, 0.0084, 0.8237], ["O", 0.983, 0.1493, 0.9055], ["O", 0.8954, 0.0028, 0.7133], ["O", 0.352, 0.1845, 0.9614], ["O", 0.3269, 0.1731, 0.6591], ["O", 0.6216, 0.76, 0.782], ["O", 0.6812, 0.3434, 0.9647], ["O", 0.2347, 0.2523, 0.8433], ["Zr", 0.3873, 0.4779, 0.8246], ["O", 0.3275, 0.5396, 0.7851], ["Tm", 0.392, 0.2203, 0.8706], ["O", 0.7717, 0.0796, 0.7662], ["Zr", 0.6531, 0.6168, 0.8782], ["O", 0.4996, 0.5031, 0.6622], ["O", 0.6518, 0.3779, 0.7172], ["O", 0.1584, 0.3271, 0.6578], ["Tm", 0.846, 0.9271, 0.9274], ["Zr", 0.7015, 0.1993, 0.8829], ["O", 0.9126, 0.9178, 0.7885], ["O", 0.2931, 0.6393, 0.723], ["O", 0.3361, 0.8223, 0.8495], ["Tm", 0.2675, 0.3452, 0.7579], ["O", 0.6781, 0.8525, 0.9633], ["O", 0.1503, 0.8139, 0.9614], ["O", 0.5475, 0.4308, 0.8471], ["O", 0.7944, 0.3265, 0.7885], ["O", 0.6513, 0.7553, 0.9067], ["Tm", 0.6549, 0.9799, 0.6893], ["O", 0.5375, 0.2144, 0.9044], ["Zr", 0.4295, 0.7167, 0.7584], ["O", 0.004, 0.0154, 0.66], ["O", 0.8531, 0.3551, 0.9091], ["O", 0.0131, 0.0057, 0.9629], ["O", 0.8304, 0.7466, 0.8532]]}, "definitions": "The barrier for holes is the channel's valence edge less the insulator's, and that for electrons is the insulator's conduction edge less the channel's. By our own rule, the glass's valence edge passes over one filled level for every 20 anions, which in oxides usually puts it 0.2 to 0.7 eV under the highest, and with nitrogen can put it further. Its conduction edge passes over up to as many empty levels that are spread over fewer than ten atoms.", "run_times": ["r²SCAN and HSE06 on the channel's crystal in our DFT code (8 atoms): 8 s on 16 vCPUs (Intel Xeon).", "melt, quench and vibrations of the glass with PET-MAD, 6 runs (99 atoms): 1,670 to 2,918 s each on 4 vCPUs (AMD EPYC).", "r²SCAN relaxation of the glass in our DFT code, 6 runs (99 atoms): 183 to 758 s each on 16 vCPUs (Intel Xeon).", "levels of the glass in our DFT code, once with HSE06 and twice with dielectric-dependent PBE0, 6 runs (99 atoms): 247 to 426 s each on 16 vCPUs (Intel Xeon).", "melt and quench of the insulator on the channel with PET-MAD, 10 runs (268 atoms): 1,160 to 2,549 s each on 16 vCPUs (AMD EPYC).", "r²SCAN relaxation of the stack in our DFT code, 10 runs (364 atoms): 274 to 858 s each on 16 vCPUs (Intel Xeon)."]}